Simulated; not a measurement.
{"formula": "ErCo4B4", "space_group": "P4_2/nmc", "property": "magnetic ground state among collinear orders", "method": {"name": "r²SCAN", "program": "our DFT code", "known_error": "On metals of V to Ni other than oxides and halides in our tests, it told rightly whether a magnet has a net moment or is an antiferromagnet in 82 of 96, made strong magnets' net moments 14% too large on average, and gave moments to 13 of 22 that have no magnetic order. Its competing phases and elements may have used one too. Put on one zero, their energies agreed within 0.13 meV per atom in nine of ten, but about one magnetic run in fifty ended in another state."}, "notes": ["The moments are spins alone, and a site's is that within a sphere whose radius is about 0.4 of its atom's shortest bond.", "Er is calculated as trivalent, with its 4f electrons held in the core, so their moment and levels are left out. Its PAW file is pslibrary's, regenerated with an added f projector that was set by agreement with VASP.", "Plain r²SCAN's moments in the antiferromagnetic metals that we tested were about right where the measured ones are large, but 1 to 2 μB too high where those are about 2 μB or less. Plain r²SCAN also gives moments, small or large, to many metals that have no magnetic order."], "caution": "Some of these results are doubtful; see the notes after them.", "values": {"magnetic_order_without_4f_moments": "antiferromagnetic", "kind_of_order_is_decided_in_this_method": false, "net_moment_without_4f_moments_μB_per_formula_unit": 0.0, "site_moments_without_4f_moments_μB": {"Co": [0.63, -0.63]}, "list_of_orders": [{"order": "the ground state's order (spins opposed in none of the Co–Co pairs at 2.44 Å, 1/3 at 2.53 Å, half at 2.96 Å, all at 5.33 Å and half at 5.84 Å)", "energy_meV_per_magnetic_atom": -1.3}, {"order": "parallel spins", "energy_meV_per_magnetic_atom": 0}, {"order": "spins opposed in none of the Co–Co pairs at 2.44 Å, 1/3 at 2.53 Å, half at 2.96 Å, none at 5.33 Å and half at 5.84 Å", "energy_meV_per_magnetic_atom": 7.7}, {"order": "spins opposed in none of the Co–Co pairs at 2.44 Å, none at 2.53 Å, all at 2.96 Å, none at 5.33 Å and all at 5.84 Å", "energy_meV_per_magnetic_atom": 15.9}, {"order": "spins opposed in all of the Co–Co pairs at 2.44 Å, 2/3 at 2.53 Å, none at 2.96 Å, half at 5.33 Å and half at 5.84 Å (0.5 μB on Co)", "energy_meV_per_magnetic_atom": 22}]}, "structure": {"origin_choice": 2, "cell": {"a": 4.975, "c": 6.894}, "sites": [["Er", "2a", 0.75, 0.25, 0.75], ["Co", "8g", 0.25, 0.5043, 0.615], ["B", "8g", 0.25, 0.0742, 0.9098]], "relaxed_in": "r²SCAN", "starting_structure": "a calculated one from the Materials Project"}, "ground_state": {"method": "r²SCAN", "program": "our DFT code", "energy_above_hull_meV_per_atom": 0}, "notes_on_the_results": {"notes": ["By their coarse meshes of k-points, the list's energies can be several meV off.", "The magnetic order is undecided, since the lowest states are too close to rank with confidence. One of them has a net moment of 2.5 μB per formula unit, and the values are for another. Spins are parallel out to 2.45 Å, and opposed in 1/3 of the Co–Co pairs at 2.54 Å and in half at 2.95 Å.", "This is the lowest state found from 17 collinear starts. The list's distances and energies, per Co, are from rougher runs with fewer k-points, on the structure relaxed from parallel spins. With the two compared states relaxed and with the full k-points, this state lies 2.9 meV per Co below parallel spins. The list leaves out further states, from +29 up.", "In its magnetic order, a distortion shifts atoms by up to 0.01 Å, which is averaged out in the structure that is given."]}}